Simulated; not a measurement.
{"formula": "CsFe2As2", "space_group": "I4/mmm", "property": "magnetic ordering temperature, exchange couplings and magnons", "method": {"name": "r²SCAN linear response, with a classical Monte Carlo", "program": "The DFT code and UppASD 6.0.2", "known_error": "On insulators it came within a fifth of the measured ordering temperature for 10 of 16 in our first test, but within a quarter for only 3 of 11 in a second, where it gave 0.5 to 5 times the measured one."}, "notes": ["The spins are turned slightly, with all the electrons free to relax, and the energy is mapped on E = −Σ J e·e over pairs of unit vectors, so a positive J favours parallel spins.", "The response is on a k-mesh of 64 points, with 212 empty bands and a smearing of 0.05 eV.", "The Curie–Weiss temperature is much rougher than an ordering temperature, and can have the wrong sign where couplings compete.", "With the same couplings, quantum spins S would have mean-field and Curie–Weiss temperatures (S + 1)/S times as large as these classical ones.", "For Cr, Mn, Fe and Ni, r²SCAN's couplings are about 1.1 to 1.7 times too strong (judging by Alaei et al., arXiv:2504.15764). Classical spins order too low, which partly hides that in the temperature.", "The remaining notes are on the crystal's structure and ground state.", "In square sheets of Fe in tetrahedra, r²SCAN gives moments that are too large, and often a gap. Real crystals with such sheets are mostly metals, with smaller moments or, as in FeSe and LiFeAs, no magnetic order.", "r²SCAN can choose the wrong magnetic order, or give one to a crystal that really has none."], "caution": "Some of these results are doubtful; see the notes after them.", "structure": {"cell": {"a": 3.986, "c": 15.307}, "sites": [["Cs", "2a", 0, 0, 0], ["Fe", "4d", 0, 0.5, 0.25], ["As", "4e", 0, 0, 0.341]], "relaxed_in": "r²SCAN", "starting_structure": "a calculated one from the Materials Project"}, "values": {"neel_temperature_K": null}, "measured": ["Measurements find no magnetic order, down to 2 K, by magnetic susceptibility, on a single crystal (Wang et al., arXiv:1302.5612, 2013)."], "ground_state": {"method": "r²SCAN", "program": "dft", "energy_above_hull_meV_per_atom": 0, "magnetic_order": "antiferromagnetic"}, "notes_on_the_results": {"notes": ["None of the figures below is given as a value, since r²SCAN gives its sheets of Fe a gap and moments that are probably false, and with those it orders FeTe at ten times its measured temperature.", "In this calculation it is an insulator. That is judged on a k-mesh, between whose points so narrow a gap may close. Its spins are Fe 3.13 μB, with what they induce around them.", "The chief couplings in meV, each with the first atom's number of such neighbours and how their spins lie: Fe–Fe −131.7 (3 at 2.82 Å, opposed), +64.2 (1 at 2.82 Å, parallel), −37.4 (4 at 3.99 Å, half opposed), −9.4 (2 at 5.64 Å, parallel), −1.7 (2 at 5.64 Å, opposed), +6.9 (2 at 6.30 Å, parallel), −0.3 (6 at 6.30 Å, 33% opposed), −0.4 (2 at 7.65 Å, half opposed).", "All of one atom's couplings add up to: Fe +468 meV. In such a sum each counts as positive where it favours this order. The model fades them out between 7 and 14 Å, and each sum is of the faded ones, though the chief couplings are given whole. Pairs that the crystal's symmetry relates have different couplings in this order, which no Heisenberg model on a rigid lattice would give. One cause may be that the order strains the cell, so that the pairs' lengths differ from those listed by up to 0.16 Å. The couplings are therefore averaged for all but the magnons, and then add up to: Fe +170 meV. In the model, parallel spins lie 329 meV per spin above this order, with the structure held.", "Cooled in UppASD, the model ends in a spiral or canted state, 0.60 meV per spin below this order. That gain is 0.7% of the cooled state's energy. In that state the Fe–Fe pairs at 2.82 Å that are parallel in this order have a mean cosine of −1.00, and the Fe–Fe pairs at 2.82 Å that are opposed in this order have a mean cosine of −0.43.", "In a classical Monte Carlo (UppASD) the cooled state orders at 123 K, against 661 K in mean field. That state isn't the collinear order that was calculated. Couplings from small turns may not hold so far from the calculated order, so they suggest only that turning some spins would lower it. In one direction its order has next to no stiffness, since its layers or chains are hardly coupled or since couplings cancel, and a lone layer or chain of such spins never quite orders. So the Monte Carlo's figure is only an estimate: the temperature at which the order spreads across the finite sample that was simulated, or across one of its layers. Whether and where the real crystal orders would depend on its anisotropy and on quantum fluctuations, which are left out. The Curie–Weiss temperature is −1880 K.", "The remaining notes are on the crystal's structure and ground state.", "In its magnetic order, a distortion strains the crystal by up to 1.6% and shifts atoms by up to 0.06 Å, which is averaged out in the structure that is given."]}, "run_times": {"this_property": ["r²SCAN single point (20 atoms, 36 k-points, spin-polarised, light settings): 9 s on 16 vCPUs (AMD EPYC).", "r²SCAN single point with exchange couplings (20 atoms, 64 k-points, spin-polarised): 20 min on 16 vCPUs (AMD EPYC).", "UppASD, classical Heisenberg Monte Carlo temperature scan with the model's ground state and spin waves (8 spins and 704 couplings per cell, supercells of some thousands of spins): 71 s on 16 vCPUs (AMD EPYC).", "Together these used 5.6 vCPU-hours."]}}